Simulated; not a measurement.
{"formula": "Sc3Mg2Ga4", "space_group": "C2/m", "property": "orbital make-up of the electronic states", "method": {"name": "r²SCAN, with Löwdin's projections of the states", "program": "our DFT code", "known_error": "In our tests on 61 crystals, our DFT code and VASP agreed within 0.05 eV on a centre and 1 point on a share nine times in ten, but another choice of orbitals often changes a share by 10 to 60% of itself, and typically moves a centre by 0.1 eV, or by 0.3 for an early metal's d and 0.7 for a metal's p."}, "notes": ["Our DFT code projects the states on free atoms' orbitals, made orthogonal by Löwdin's method, and our own script averages over energy, so counts and shares are approximate.", "A shell's centre is the mean energy of the middle 80% of its filled states, over all its element's atoms, and its marks are the means around their 10% and 90% points. Its count includes its share of the bonds, so a formally empty shell has one too.", "Energies are from the Fermi level, and states are counted down to −17 eV. A shell may have gaps between its marks, so its centre is a mean and needn't be a level. Weight in a distant band can pull a mark far out, and the centre too.", "Densities of states are of both spins, and are converged to about 5%, except beside narrow peaks and in dips. Those at the Fermi level are averaged over about 0.1 eV, so beside a steep edge they take in its tail.", "The rest of the states lies in shells that aren't named, such as most elements' outer s, or in no orbital, as between the atoms. Most metals' empty p shells aren't projected on, so their neighbours' counts and shares take in part of that weight.", "The d shell of Sc is wide enough to take in part of the neighbours' states, so its weight in the filled states and at the Fermi level can be too high."], "values": {"filled_shells": {"Sc 3d": {"electrons_per_atom": 2.0, "centre_eV": -1.47, "lower_mark_eV": -5.1, "upper_mark_eV": -0.2}, "Ga 4s": {"electrons_per_atom": 1.2, "centre_eV": -6.69, "lower_mark_eV": -8.9, "upper_mark_eV": -2.9}, "Ga 4p": {"electrons_per_atom": 2.7, "centre_eV": -2.66, "lower_mark_eV": -6.4, "upper_mark_eV": -0.7}}, "states_at_the_fermi_level_per_eV_per_atom": 0.5, "mean_states_per_eV_per_atom_in_ranges_from_the_fermi_level": {"−1.5 to 0 eV": 0.51, "−0.3 to 0 eV": 0.6, "0 to 0.3 eV": 0.48, "0 to 1.5 eV": 0.48}, "shares_at_the_fermi_level_percent": {"Sc 3d": 64, "Ga 4p": 25, "Ga 4s": 2, "the rest": 10}, "states_at_the_fermi_level_per_eV_per_atom_of_its_element": {"Sc 3d": 0.95, "Ga 4s": 0.022, "Ga 4p": 0.28}}, "structure": {"cell": {"a": 10.302, "b": 4.447, "c": 8.456, "beta": 118.5}, "sites": [["Sc", "2a", 0, 0, 0], ["Sc", "4i", 0.345, 0, 0.3244], ["Mg", "4i", 0.3678, 0, 0.7004], ["Ga", "4i", 0.0513, 0, 0.3883], ["Ga", "4i", 0.2801, 0, 0.9462]], "relaxed_in": "r²SCAN", "starting_structure": "a calculated one from the Alexandria database"}, "ground_state": {"method": "r²SCAN", "program": "our DFT code", "energy_above_hull_meV_per_atom": 72, "magnetic_order": "none"}, "notes_on_the_results": {"notes": ["Within 1.5 eV of the Fermi level the density of states, per eV and atom and averaged over about 0.1 eV, is highest (0.83) at the upper end of that range. Within 1.5 eV of the Fermi level it is lowest (0.28) at +0.80 eV."]}, "run_times": {"this_property": ["Our DFT code, r²SCAN single point with density of states (9 atoms, 9×9×9 k-mesh, 17×17×17 k-mesh for the density of states): 52 s on 16 vCPUs (AMD EPYC)."]}}